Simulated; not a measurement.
{"formula": "TlYMo2O8", "space_group": "P-3m1", "property": "phonon spectrum", "method": {"name": "harmonic phonons by finite displacements in r²SCAN", "program": "Our DFT code for the forces and phonopy 4.13 for the interpolation, with our own scripts for the force constants and sums", "known_error": "In our tests of r²SCAN, 11 of 136 crystals with a measured structure had an imaginary mode, and in 7 crystals whose lowest mode was at 20i to 73i cm⁻¹, VASP's lay within 9 cm⁻¹ of it."}, "notes": ["The force constants are from frozen waves at 4 distinct wavevectors, on a superlattice that is at least 11 Å across.", "The LO–TO splitting is from Born charges and ε∞ found by perturbation theory in our DFT code with r²SCAN.", "The zone's boundary is listed only where a wave doubles the cell.", "The dispersion's lines are in the reciprocal axes of the conventional cell, and run from Γ up to the wave that doubles the primitive cell. A point with * is interpolated, which is least sure for the lowest branches, and can make a real mode imaginary. At ζ = 0 the longitudinal modes have their shift for that direction. A mode with * that lies below the lowest calculated one may be the interpolation's own error.", "A negative frequency is an imaginary one.", "The vibrations are calculated without spin–orbit coupling, which can shift them with such heavy atoms.", "The remaining notes are on the crystal's structure and ground state.", "In a wide-gap oxide of Ti, V, Nb, Ta, Mo or W, the gap in r²SCAN is typically 0 to 15% below the measured edge of absorption, by our tests."], "caution": "Some of these results are doubtful; see the notes after them.", "structure": {"cell": {"a": 5.976, "c": 7.553}, "sites": [["Tl", "1a", 0, 0, 0], ["Y", "1b", 0, 0, 0.5], ["Mo", "2d", "1/3", "2/3", 0.2399], ["O", "2d", "1/3", "2/3", 1.0122], ["O", "6i", 0.1705, 0.8295, 0.3167]], "relaxed_in": "r²SCAN", "starting_structure": "a calculated one from the Open Quantum Materials Database"}, "values": {"has_imaginary_modes": true, "most_imaginary_frequency_cm-1": -18, "most_imaginary_at": "A", "highest_frequency_cm-1": 971, "optical_frequencies_at_gamma_cm-1": [21, 21, 52, 58, 64, 64, 84, 98, 98, 139, 139, 143, 195, 195, 230, 290, 290, 312, 313, 313, 336, 336, 341, 345, 345, 791, 791, 802, 802, 875, 940, 965, 969], "frequencies_at_zone_boundary_cm-1": {"A": [-18, -18, 31, 31, 51, 51, 55, 55, 63, 85, 118, 118, 119, 119, 141, 202, 202, 242, 290, 290, 312, 312, 331, 331, 333, 348, 348, 366, 793, 793, 800, 800, 936, 949, 961, 971], "L": [-14, 34, 36, 49, 52, 62, 72, 95, 115, 120, 123, 125, 134, 139, 156, 194, 209, 224, 272, 286, 288, 308, 316, 319, 333, 345, 350, 356, 796, 802, 826, 885, 889, 948, 963, 965], "M": [9, 13, 25, 38, 43, 53, 80, 95, 99, 118, 118, 130, 143, 151, 159, 200, 205, 227, 274, 286, 287, 296, 319, 332, 332, 338, 344, 368, 794, 804, 810, 889, 895, 960, 962, 968]}, "dispersion_cm-1": {"(ζ, 0, 0)": {"ζ = 0": [0, 0, 0, 21, 28, 52, 58, 64, 64, 84, 98, 102, 139, 139, 143, 195, 230, 242, 290, 294, 312, 313, 313, 335, 336, 341, 345, 345, 791, 802, 802, 875, 929, 940, 965, 969], "ζ = 1/4*": [15, 18, 26, 35, 49, 55, 64, 81, 85, 102, 119, 124, 127, 134, 143, 198, 222, 236, 283, 290, 300, 302, 320, 331, 333, 340, 344, 358, 792, 803, 807, 880, 911, 952, 964, 969], "ζ = 1/2": [9, 13, 25, 38, 43, 53, 80, 95, 99, 118, 118, 130, 143, 151, 159, 200, 205, 227, 274, 286, 287, 296, 319, 332, 332, 338, 344, 368, 794, 804, 810, 889, 895, 960, 962, 968]}, "(ζ, ζ, 0)": {"ζ = 0": [0, 0, 0, 21, 28, 52, 58, 64, 64, 84, 98, 102, 139, 139, 143, 195, 230, 242, 290, 294, 312, 313, 313, 335, 336, 341, 345, 345, 791, 802, 802, 875, 929, 940, 965, 969], "ζ = 1/3*": [-20, 19, 19, 42, 74, 74, 80, 96, 96, 122, 122, 126, 150, 150, 153, 207, 207, 211, 275, 288, 288, 294, 319, 319, 325, 346, 346, 372, 801, 801, 809, 892, 892, 962, 962, 963], "ζ = 1/2": [9, 13, 25, 38, 43, 53, 80, 95, 99, 118, 118, 130, 143, 151, 159, 200, 205, 227, 274, 286, 287, 296, 319, 332, 332, 338, 344, 368, 794, 804, 810, 889, 895, 960, 962, 968]}, "(0, 0, ζ)": {"ζ = 0": [0, 0, 0, 21, 21, 52, 64, 64, 78, 84, 98, 98, 139, 139, 143, 195, 195, 244, 290, 290, 313, 313, 335, 335, 341, 345, 345, 358, 791, 791, 802, 802, 940, 942, 966, 969], "ζ = 1/4*": [-4, -4, 23, 23, 31, 52, 59, 59, 74, 84, 105, 105, 132, 132, 142, 199, 199, 243, 290, 290, 313, 313, 333, 333, 336, 347, 347, 363, 792, 792, 801, 801, 937, 946, 963, 970], "ζ = 1/2": [-18, -18, 31, 31, 51, 51, 55, 55, 63, 85, 118, 118, 119, 119, 141, 202, 202, 242, 290, 290, 312, 312, 331, 331, 333, 348, 348, 366, 793, 793, 800, 800, 936, 949, 961, 971]}}, "density_of_states": {"bin_width_cm-1": 50, "percent_of_modes": [11, 13, 16, 3, 7, 9, 16, 3, 0, 0, 0, 0, 0, 0, 0, 3, 6, 3, 3, 7], "percent_imaginary": 0.8}, "mean_frequency_cm-1": null, "zero_point_energy_meV_per_atom": null, "vibrational_entropy_J_per_K_mol_atoms": null, "isochoric_heat_capacity_J_per_K_mol_atoms": null}, "ground_state": {"method": "r²SCAN", "program": "our DFT code", "energy_above_hull_meV_per_atom": 20, "magnetic_order": "none"}, "notes_on_the_results": {"notes": ["There are imaginary modes at 2 of the 4 wavevectors that were calculated. The lowest calculated mode is 18i cm⁻¹ at A. It has 71% of its kinetic energy on Tl and 24% on O, and moves the atoms mostly perpendicular to c. Tl moves furthest. So the crystal would probably distort at 0 K, unless zero-point motion prevents it. Heat can make such a structure stable, which harmonic phonons can't show.", "The optical frequencies at Γ are without the shift of the longitudinal modes, which takes none above the highest.", "The sums over the modes don't count as values, since they need every mode to be real. With every imaginary mode, which is 0.8% of all, taken as a real one of the same size, the sums over the zone give a mean frequency of 337 cm⁻¹, a zero-point energy of 62.8 meV per atom, and at 298 K an entropy of 29.4 and a heat capacity of 19.3 J/(K·mol of atoms). The lowest gap in the spectrum runs from 159 to 194 cm⁻¹.", "The remaining notes are on the crystal's structure and ground state.", "The crystal lies 20 meV per atom above another structure of this formula, one built by analogy with a form of TlNdMo₂O₈, in space group P4/nnc."]}, "run_times": {"this_property": ["Our DFT code, r²SCAN single point, 13 runs (12 atoms, 4×4×4 k-mesh): 7 to 26 s each on 4 vCPUs (Intel Xeon), summing to 4.0 min.", "Our DFT code, r²SCAN single point, 29 runs (24 atoms, 32 k-points): 6 to 34 s each on 16 vCPUs, summing to 6.8 min.", "Our DFT code, r²SCAN DFPT permittivity and Born charges with their ground state (12 atoms, 36 k-points, further k-points of its own for the field's response): 20 s on 4 vCPUs (Intel Xeon).", "phonopy, phonon spectrum and thermal properties from given force constants (12 atoms): 4 s on 4 vCPUs (AMD EPYC).", "phonopy, phonon density of states from given force constants (12 atoms): 4 s on 4 vCPUs (AMD EPYC).", "phonopy, phonon dispersion from given force constants (12 atoms): 3 s on 4 vCPUs (AMD EPYC).", "Together these used 2.1 vCPU-hours."]}}